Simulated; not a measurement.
{"formula": "Sr6HfO8", "space_group": "Fm-3m", "property": "surface energy and band edges", "of": {"face": "(2 1 0)", "terminations": ["O, with Sr2HfO2 at 0.36 Å beneath it as cut", "O, with Sr4O2 at 0.18 Å beneath it as cut"]}, "method": {"name": "r²SCAN on a slab, with HSE06 for the band edges that are marked so", "program": "dft", "known_error": "In our tests on ten faces, ionisation energies were on average 0.4 eV off in HSE06 and 0.8 in r²SCAN, and up to 1.1 and 1.7 too low (MgO), and seven faces' affinities 0.3 and 0.4 eV off on average, and up to 0.9 and 1.2; the surface energy is untested."}, "notes": ["The band edges are the crystal's own, and leave out the face's states in the gap, which either side may hold.", "The cut breaks 15.7 Sr–O (2.53 to 2.57 Å) and 2.6 Hf–O (2.13 Å) bonds per nm², for the two new faces together.", "The slab's two sides differ, so its energy and stress are their means, and any pair of numbers is in the order of the terminations.", "The slab is bare and stoichiometric. A learned potential (PET-OMat) chose its cut and starting positions, from which r²SCAN relaxed it, with its middle held. A reconstruction may have been missed.", "The values leave out spin–orbit coupling.", "The remaining notes are on the crystal's structure and ground state.", "The gap in r²SCAN is typically 20 to 30% too narrow, by our tests."], "caution": "Some of these results are doubtful; see the notes after them.", "values": {"mean_surface_energy_J_per_m2": 1.04, "ionisation_energy_eV": [4.9, 4.15], "electron_affinity_eV": [0.77, 0.01], "ionisation_energy_hse06_eV": [5.55, 4.79], "electron_affinity_hse06_eV": [0.43, -0.33], "filled_surface_states_above_valence_top_eV": 0.67, "empty_surface_states_below_conduction_bottom_eV": 0.82, "mean_tensile_surface_stress_averaged_over_directions_N_per_m": 0.3, "outer_atoms_move_out_from_slab_middle_A": [{"O": -0.3}, {"O": -0.32}]}, "structure": {"cell": {"a": 10.132}, "sites": [["Sr", "24d", 0, 0.25, 0.25], ["Hf", "4a", 0, 0, 0], ["O", "8c", 0.25, 0.25, 0.25], ["O", "24e", 0.2098, 0, 0]], "relaxed_in": "r²SCAN", "starting_structure": "a calculated one, made by putting other elements into a structure from the Materials Project or the Crystallography Open Database and relaxing it with the learned potential PET-OMat", "slab": {"atoms": 120, "thickness_A": 18.1, "surface_cell": {"a": 10.13, "b": 12.41, "gamma": 114.1}}}, "ground_state": {"method": "r²SCAN", "program": "dft", "energy_above_hull_meV_per_atom": 24, "magnetic_order": "none"}, "notes_on_the_results": {"notes": ["The lowest of the face's empty states lies only 0.83 eV under the lower of the two vacuum levels. If it's on that side, it may reach well outside the face.", "Another cut of this face gives 1.09 J/m², as the mean of its two sides."]}, "run_times": {"this_property": ["The learned potential PET-OMat, first guess at the structure, which DFT may not use (15 atoms): 9 s on 4 vCPUs (AMD EPYC).", "The learned potential PET-OMat, screening and relaxations of candidate slabs, 2 runs (at most 128 atoms): 49 s (1 face) and 2.3 min (7 faces) on 16 vCPUs (AMD EPYC).", "r²SCAN single point, 10 runs (cell with vacuum): from 13 s (60 atoms, 9 k-points) to 50 s (120 atoms, 4 k-points) on 16 vCPUs (AMD EPYC), summing to 5.1 min.", "r²SCAN single point, 4 runs: from 11 s (15 atoms, 45 k-points) to 31 s (45 atoms, 4 k-points, cell with vacuum) on 4 vCPUs (AMD EPYC), summing to 90 s.", "r²SCAN relaxation in a fixed cell, 6 runs (cell with vacuum): from 17 s (45 atoms, 9 k-points, 7 steps) to 86 s (120 atoms, 4 k-points, 6 steps) on 16 vCPUs (AMD EPYC), summing to 4.6 min.", "r²SCAN single point with band energies, 3 runs (bands at 10 k-points, cell with vacuum): from 28 s (60 atoms, 9 k-points) to 2.8 min (120 atoms, 4 k-points) on 16 vCPUs (AMD EPYC), summing to 5.7 min.", "r²SCAN single point with band energies (15 atoms, 3×3×3 k-mesh, bands at 1 k-point): 8 s on 4 vCPUs (AMD EPYC).", "HSE06 single point with band energies (15 atoms, 3×3×3 k-mesh, bands at 1 k-point): 14 s on 16 vCPUs (AMD EPYC).", "HSE06 single point, 3 runs (cell with vacuum): from 6.2 min (45 atoms, 4 k-points) to 28 min (75 atoms, 2 k-points) on 16 vCPUs (AMD EPYC), summing to 55 min.", "Together these used 20 vCPU-hours.", "These runs were for 3 cuts of its faces together."]}}